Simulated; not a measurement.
{"formula": "HoP", "space_group": "Fm-3m", "property": "plasma frequency and Fermi velocity", "method": {"name": "r²SCAN", "program": "Our DFT code and BoltzTraP2 26.3.1", "known_error": "In our tests on 28 metals, its plasma frequencies missed the measured ones by 13% in the median and were mostly too high, most of all in the magnets Fe and FeSn, at 1.7 and 2.6 times the measured."}, "notes": ["BoltzTraP2 interpolated the bands from 165 irreducible k-points. The sums over the Fermi surface are at 300 K, without spin–orbit coupling. The plasma frequency is Drude's, unscreened. All electrons are taken to have one mean free path λ, which isn't calculated. Correlations that make electrons heavier are left out.", "The remaining notes are on the crystal's structure and ground state.", "Ho is calculated as trivalent, with its 4f electrons held in the core, so their moment and levels are left out. Its PAW file is pslibrary's, regenerated with an added f projector that was set by agreement with VASP."], "structure": {"cell": {"a": 5.634}, "sites": [["Ho", "4a", 0, 0, 0], ["P", "4b", 0.5, 0.5, 0.5]], "relaxed_in": "r²SCAN", "starting_structure": "a measured one from the Crystallography Open Database"}, "values": {"plasma_frequency_eV": 2.05, "rms_fermi_velocity_1e5_m_per_s": 6.69, "resistivity_times_mean_free_path_1e-16_ohm_m2": 80.4}, "ground_state": {"method": "r²SCAN", "program": "our DFT code", "energy_above_hull_meV_per_atom": 0, "magnetic_order_without_4f_moments": "none"}, "run_times": {"this_property": ["Our DFT code, r²SCAN single point with band energies, 3 runs (2 atoms, 1,024 k-points): from 3 s (bands at 72 k-points) to 6 s (bands at 320 k-points) on 4 vCPUs (AMD EPYC), summing to 13 s.", "BoltzTraP2, band interpolation and Boltzmann transport, 2 runs (2 atoms, 4 bands): 7 s (72 irreducible k-points) and 9 s (165 irreducible k-points) on 4 vCPUs (Intel Xeon).", "Together these used 1.9 vCPU-minutes."]}}